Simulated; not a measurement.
{"formula": "Tc2Br3F3", "space_group": "P2/c", "property": "refractive index and optical absorption", "method": {"name": "r²SCAN+rVV10 by independent particles, moved to HSE06's gap, without excitons, local fields, phonons or spin–orbit coupling", "program": "dft", "known_error": "We have no test on magnets, and in our tests on 54 other crystals with direct gaps over 1.2 eV, it missed the refractive index measured below the gap by 3% on average."}, "notes": ["In a magnet one shift for all transitions is crude, and those within an ion's own shell, which colour many such crystals, are missing. Local fields would lower the index and the absorption most for light polarised perpendicular to its layers. In our tests on four layered semiconductors, that index less the one within the layers was 0.2 to 0.6 too high, so a large birefringence may be half the real one, and a small one many times too small or of the wrong sign.", "The onsets share the error of HSE06's gap. In our one test on a magnet of a 4d or 5d metal HSE06's gap was about 2 eV wider than the measured one, and in 44 magnetic insulators of 3d metals it missed by 0.7 eV on average.", "Coordinates of k are in the reciprocal axes of the conventional cell.", "The remaining notes are on the crystal's structure and ground state.", "Without a U, the gap in r²SCAN+rVV10 of a compound with moments on an open d shell can be several times too narrow.", "r²SCAN+rVV10 can choose the wrong magnetic order, or give one to a crystal that really has none."], "caution": "The crystal's structure or ground state is in some doubt; see the notes after the results.", "structure": {"cell": {"a": 4.548, "b": 7.898, "c": 10.865, "beta": 112.04}, "sites": [["Tc", "4g", 0.4145, 0.0873, 0.3301], ["Br", "2e", 0, 0.8507, 0.25], ["Br", "4g", 0.3298, 0.3426, 0.0637], ["F", "2e", 0, 0.2202, 0.25], ["F", "4g", 0.2984, 0.063, 0.5443]], "relaxed_in": "r²SCAN+rVV10", "starting_structure": "a calculated one from the Alexandria database"}, "values": {"refractive_index_at_long_wavelengths": 2.25, "electronic_permittivity": 5.05, "refractive_index_at_589_nm": 2.46, "refractive_index_at_589_nm_by_polarisation": {"nearly perpendicular to the bc plane": 2.25, "along b": 2.48, "at 3° from c": 2.62}, "birefringence_at_long_wavelengths": 0.267, "birefringence_at_589_nm": 0.365, "abbe_number": null, "onset_of_direct_absorption_at_1_per_μm_eV": 2.54, "onset_above_band_gap_eV": 0.04, "onset_of_direct_absorption_at_10_per_μm_eV": 2.58, "direct_absorption_at_589_nm_per_μm": 0, "efficiency_of_an_ideal_solar_cell_0.5_μm_thick_by_direct_absorption_percent": 11.4}, "ground_state": {"method": "r²SCAN+rVV10", "program": "dft", "energy_above_hull_meV_per_atom": 64, "magnetic_order": "antiferromagnetic"}, "notes_on_the_results": {"notes": ["Every transition is moved up by 1.03 eV, which makes the least direct gap 2.54 eV, as in HSE06. The band gap in HSE06 is 2.49 eV, and without phonons nothing is absorbed between the two.", "The transition across r²SCAN+rVV10's least direct gap, at the zone-boundary point k = (0.5, 0, 0), is weak: its Kane energy 2|p|²/m is 0.07 eV, as a mean over polarisations. No transition at that point up to 3.0 eV higher has a mean Kane energy of 1 eV. But absorption is strong just above that gap, so the transition across the least direct gap doesn't describe the edge.", "Up to 10 eV, the mean ε₂, smoothed by 0.1 eV, has peaks of 1.2 at 2.6 eV, 6.0 at 3.7 eV, 6.9 at 6.4 eV and 2.7 at 9.0 eV.", "The mean index rises by 0.5045 from 656 to 486 nm, for an Abbe number of 2.9, which doesn't count, since the crystal absorbs at or near those wavelengths.", "Sunlight (AM1.5G) offers 6.3 mA/cm² above the band gap of 2.49 eV, of which a film 500 nm thick on a mirror, with no reflection at its front, absorbs 5.7. With only the radiative loss of a perfect absorber with that gap, a film's efficiency would be 11.4%.", "The remaining notes are on the crystal's structure and ground state.", "The crystal's relaxation began in space group P-1 with 16 atoms in the primitive cell, and ended within 0.03 Å of the higher symmetry of space group P2/c.", "Started from a learned potential's guess instead, DFT relaxes the crystal into another form, with space group P-1 and 21.83 Å³ per atom, which is 8 meV per atom lower, and which the energy above the hull doesn't count."]}, "run_times": {"this_property": ["HSE06 single point with band energies (16 atoms, 20 k-points, bands at 14 k-points, spin-polarised): 70 s on 16 vCPUs (Intel Xeon).", "r²SCAN+rVV10 single point with independent-particle optics (16 atoms, 108 k-points, 160 bands, k·p interpolation between the k-points, spin-polarised): 2.1 min on 16 vCPUs (Intel Xeon).", "r²SCAN+rVV10 single point with independent-particle optics (16 atoms, 108 k-points, 1 k-point for the optics, 47 empty bands, spin-polarised): 1.8 min on 16 vCPUs (Intel Xeon).", "Together these used 81 vCPU-minutes."]}}